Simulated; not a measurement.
{"formula": "La6BiAs2Se3", "space_group": "C2/m", "property": "orbital make-up of the electronic states", "method": {"name": "r²SCAN+rVV10, with Löwdin's projections of the states", "program": "our DFT code", "known_error": "In our tests on 61 crystals, our DFT code and VASP agreed within 0.05 eV on a centre and 1 point on a share nine times in ten, but another choice of orbitals often changes a share by 10 to 60% of itself, and typically moves a centre by 0.1 eV, or by 0.3 for an early metal's d and 0.7 for a metal's p."}, "notes": ["Our DFT code projects the states on free atoms' orbitals, made orthogonal by Löwdin's method, and our own script averages over energy, so counts and shares are approximate.", "A shell's centre is the mean energy of the middle 80% of its filled states, over all its element's atoms, and its marks are the means around their 10% and 90% points. Its count includes its share of the bonds, so a formally empty shell has one too.", "Energies are from the Fermi level, and states are counted down to −12 eV, or −17 for La 5d, Bi 6s, Bi 6p, As 4s, As 4p and Se 4p. A shell may have gaps between its marks, so its centre is a mean and needn't be a level. Weight in a distant band can pull a mark far out, and the centre too.", "Densities of states are of both spins, and are converged to about 5%, except beside narrow peaks and in dips. Those at the Fermi level are averaged over about 0.1 eV, so beside a steep edge they take in its tail.", "The rest of the states lies in shells that aren't named, such as most elements' outer s, or in no orbital, as between the atoms. Most metals' empty p shells aren't projected on, so their neighbours' counts and shares take in part of that weight.", "The d shell of La is wide enough to take in part of the neighbours' states, so its weight in the filled states and at the Fermi level can be too high.", "The f shell of La is empty in the free atom, so its count is mixed in from other states, and its weight in the filled states and at the Fermi level depends much on the projection.", "These states are calculated without spin–orbit coupling, which would split Bi 6p and Se 4p."], "values": {"filled_shells": {"La 5d": {"electrons_per_atom": 2.0, "centre_eV": null, "lower_mark_eV": null, "upper_mark_eV": -0.4}, "La 4f": {"electrons_per_atom": 0.2, "centre_eV": -2.23, "lower_mark_eV": -4.7, "upper_mark_eV": -0.2}, "Bi 6s": {"electrons_per_atom": 1.5, "centre_eV": -10.83, "lower_mark_eV": -10.9, "upper_mark_eV": -10.7}, "Bi 6p": {"electrons_per_atom": 3.6, "centre_eV": -2.25, "lower_mark_eV": -3.3, "upper_mark_eV": -1.7}, "As 4s": {"electrons_per_atom": 1.5, "centre_eV": -10.59, "lower_mark_eV": -10.7, "upper_mark_eV": -10.5}, "As 4p": {"electrons_per_atom": 3.8, "centre_eV": -2.63, "lower_mark_eV": -3.3, "upper_mark_eV": -2.2}, "Se 4p": {"electrons_per_atom": 4.5, "centre_eV": -4.27, "lower_mark_eV": -4.8, "upper_mark_eV": -3.2}}, "states_at_the_fermi_level_per_eV_per_atom": 0.4, "mean_states_per_eV_per_atom_in_ranges_from_the_fermi_level": {"−1.5 to 0 eV": 0.18, "−0.3 to 0 eV": 0.36, "0 to 0.3 eV": 0.43, "0 to 1.5 eV": 0.91}, "shares_at_the_fermi_level_percent": {"La 5d": 74, "La 4f": 14, "Se 4p": 3, "As 4p": 2, "Bi 6p": 2, "the rest": 4}, "states_at_the_fermi_level_per_eV_per_atom_of_its_element": {"La 5d": 0.58, "La 4f": 0.11, "Bi 6s": 0.002, "Bi 6p": 0.11, "As 4s": 0.001, "As 4p": 0.059, "Se 4p": 0.054}}, "structure": {"cell": {"a": 19.096, "b": 4.39, "c": 8.788, "beta": 102.9}, "sites": [["La", "4i", 0.169, 0, 0.5784], ["La", "4i", 0.1717, 0, 0.095], ["La", "4i", 0.4964, 0, 0.7357], ["Bi", "2a", 0, 0, 0], ["As", "4i", 0.3322, 0, 0.6653], ["Se", "2c", 0, 0, 0.5], ["Se", "4i", 0.3356, 0, 0.1668]], "relaxed_in": "r²SCAN+rVV10", "starting_structure": "a calculated one from the Alexandria database"}, "ground_state": {"method": "r²SCAN+rVV10", "program": "our DFT code", "energy_above_hull_meV_per_atom": 26, "magnetic_order": "none"}, "notes_on_the_results": {"notes": ["Part of La 5d lies far down, among the s bands, which pull its lower mark down to −8.5 eV, and can pull its centre too, which comes out at −3.01 eV, so neither is given as a value.", "Within 1.5 eV of the Fermi level the density of states, per eV and atom and averaged over about 0.1 eV, is highest (3.24) at the upper end of that range. Within 1.5 eV of the Fermi level it is lowest (0.026) at −1.25 eV."]}, "run_times": {"this_property": ["Our DFT code, r²SCAN+rVV10 single point with density of states (12 atoms, 256 k-points, 1,800-point k-mesh for the density of states): 2.5 min on 16 vCPUs (AMD EPYC)."]}}